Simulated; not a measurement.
{"formula": "BaPdF5", "space_group": "P-1", "property": "electronic permittivity and Born charges", "method": {"name": "HSE06 perturbation theory, with the ions held, on the structure from r²SCAN", "program": "dft", "known_error": "In our tests of HSE06 on 19 crystals without moments, the electronic permittivity was typically 2% from the measured one, and at worst 35% too low."}, "notes": ["The indices and the reflectance, at normal incidence, hold well below the gap and above the vibrations, and the polarisability is by Clausius and Mossotti's relation. A single permittivity is a mean over directions, and the single index and the reflectance follow from the mean electronic permittivity. The principal indices are listed lowest first, and the birefringence is their spread.", "Tensors have x along a and y in the plane of a and b, and a Born tensor is that of the atom at its site's listed position, with a row for each direction of the field. An element's sites are numbered in the structure's order.", "The structure's stability wasn't tested in HSE06.", "The remaining notes are on the crystal's structure and ground state.", "In our tests on compounds of Rh, Ir, Pd, Pt or Au with oxygen or a halogen, the gap in r²SCAN was typically 30 to 50% narrower than HSE06's, which may itself be too wide."], "caution": "Some of these results are doubtful; see the notes after them.", "structure": {"cell": {"a": 4.837, "b": 5.243, "c": 9.15, "alpha": 94.94, "beta": 102, "gamma": 111.59}, "sites": [["Ba", "2i", 0.1953, 0.5022, 0.768], ["Pd", "1a", 0, 0, 0], ["Pd", "1f", 0.5, 0, 0.5], ["F", "2i", 0.1046, 0.7894, 0.5312], ["F", "2i", 0.2177, 0.4066, 0.0708], ["F", "2i", 0.2796, 0.0325, 0.8686], ["F", "2i", 0.3103, 0.0671, 0.3072], ["F", "2i", 0.4512, 0.6567, 0.3832]], "relaxed_in": "r²SCAN", "starting_structure": "a guess, made by putting other elements into another crystal's structure, and relaxing or resizing it with learned potentials"}, "values": {"electronic_permittivity": 2.94, "refractive_index": 1.71, "principal_refractive_indices": [1.622, 1.664, 1.849], "birefringence": 0.227, "reflectance_below_the_gap": 0.069, "electronic_polarisability_Å3_per_formula_unit": 9.73, "electronic_permittivity_tensor": [[2.68, 0.02, 0.17], [0.02, 2.77, -0.09], [0.17, -0.09, 3.37]], "born_charges_e": [{"site": "Ba", "mean": 2.77, "tensor": [[2.64, 0.01, -0.02], [-0.07, 2.84, 0.06], [-0.03, -0.05, 2.83]]}, {"site": "Pd1", "mean": 1.56, "tensor": [[1.57, 0.37, -0.84], [0.38, 2.02, 0.44], [-0.93, 0.33, 1.08]]}, {"site": "Pd2", "mean": 3.09, "tensor": [[2.88, 0.02, -0.05], [0.25, 3.17, 0.04], [0.15, -0.02, 3.21]]}, {"site": "F1", "mean": -0.94, "tensor": [[-1.13, -0.6, 0.08], [-0.53, -0.99, 0.15], [0.04, 0.12, -0.7]]}, {"site": "F2", "mean": -1.12, "tensor": [[-0.9, -0.07, -0.04], [-0.09, -1.44, -0.27], [-0.05, -0.21, -1.01]]}, {"site": "F3", "mean": -1.09, "tensor": [[-1.21, 0.07, 0.46], [0.04, -1.0, 0.08], [0.5, 0.05, -1.04]]}, {"site": "F4", "mean": -0.96, "tensor": [[-0.67, 0.05, -0.33], [-0.03, -0.85, 0.37], [-0.38, 0.49, -1.38]]}, {"site": "F5", "mean": -0.98, "tensor": [[-0.95, 0.34, 0.31], [0.36, -1.16, -0.62], [0.3, -0.54, -0.85]]}]}, "ground_state": {"method": "r²SCAN", "program": "dft", "energy_above_hull_meV_per_atom": 2, "magnetic_order": "none"}, "notes_on_the_results": {"notes": ["Where the gap without exact exchange is narrow or closed, as it is here, HSE06's electronic permittivity can be far off.", "The remaining notes are on the crystal's structure and ground state.", "An estimate puts this formula's other structure higher. It rests on a stored DFT result in the DFT code's r²SCAN+rVV10, shifted by a fit to the scale of the DFT code's r²SCAN. Only the shift depends on a structure that a learned potential relaxed."]}, "run_times": {"this_property": ["HSE06 single point (14 atoms, 40 k-points): 28 s on 16 vCPUs (Intel Xeon).", "HSE06 DFPT permittivity and Born charges with their ground state (14 atoms, 40 k-points, further k-points of its own for the field's response): 5.8 min on 16 vCPUs (Intel Xeon).", "Together these used 1.7 vCPU-hours."]}}